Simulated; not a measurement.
{"material": "amorphous SiO₂/largely crystalline HfO₂ with an oxide layer of 50% La and 50% Zr, at 3.6×10¹⁴ cations/cm²", "family": "thinner and thicker dipole layers between amorphous silica and largely crystalline hafnia", "design": {"dopant": "La", "codopant": "Zr", "share": 50, "cations": 4}, "added_cations_1e14_per_cm2": {"La": 1.81, "Zr": 1.81}, "method": "Learned potentials made this structure. NEP89 quenched the two films, and PET-MAD relaxed them, and then, with every mass set to 25 u, melted the middle of the stack at 5000 K, held it at 3200 K for 4.5 ps, cooled it to 1400 K in 9 ps and then to 100 K, and relaxed it. r²SCAN at 500 eV (PAW, Γ point, dipole correction) then relaxed it for up to 12 steps, towards 0.12 eV/Å. Atoms tagged 0 stayed where the potentials put them, and those tagged 2 moved as one body. The undoped stacks' and crystalline oxides' values were calculated beforehand in the DFT code, with the same PAW files. A threshold shift is the vacuum step of a blank, which is the same stack with a layer of HfO₂, less this stack's. The blank's layer has as many cations as this one. What HSE06 adds to the blank is taken from a blank with eight. No cell was tested for whether bonds still join the silica to the hafnia.", "check_against_measurements": "At this dose the method failed its check. With La, Al and Y, mean shifts from the blank were 0.165 V off, where predicting no shift gives 0.166, though the three came out in the measured order. From the stack with no layer, which wasn't the check's zero, they were 0.05 V off. The measured values were interpolated or scaled from other doses, and the other elements and quantities are unchecked at this one. Measured with La alone, in other stacks: −55 mV for each 10¹⁴/cm² (Suarez-Segovia et al., IEEE Electron Device Letters), and −0.35 V from a cap of unknown dose (Sato et al., VLSI Symposium 2008). No measured shift was compared for Zr.", "limits": "There is no silicon channel, gate metal or fixed charge, and the layer was put at the interface by hand. The potentials have no explicit long-range electrostatics. PET-MAD's energies favour large dipoles more than r²SCAN's do, so it probably exaggerates differences between layers. The slab's free faces can set its gap. The melt's height is fixed by an assumed volume for each oxide, which the added thickness mostly repeats.", "note": "This is one small glass. Its step scatters from glass to glass by 0.6 to 1.2 V, depending on the layer, so only the mean of many is a prediction. A state's shares are as the DFT code divides it among the atoms, and another division would give other shares.", "zero_of_the_shifts": "The blank only adds HfO₂ to HfO₂, which should shift nothing, yet its vacuum step lies 0.21 ± 0.05 V from that of the stack with no layer, for an unknown cause. So the zero of these shifts is unsure by about that much, and those from the blank were mostly more negative than the measured ones.", "threshold_shift_of_all_cells_V": {"mean": -0.257, "standard_error": 0.071, "cells": 127, "mean_from_the_stack_with_no_layer": -0.046}, "r2SCAN": {"vacuum_step_hafnia_less_silica_eV": -0.102, "slab_gap_eV": 4.133, "highest_filled_state_shares": {"O": 0.96, "Si": 0.0, "Hf": 0.04, "Zr": 0.0, "La": 0.0}, "lowest_empty_state_shares": {"O": 0.48, "Si": 0.04, "Hf": 0.19, "Zr": 0.21, "La": 0.08}, "threshold_shift_V": -1.78, "largest_force_left_eV_per_angstrom": 0.092, "dopants": {"La": {"effective_coordination_number": 5.62, "oxygen_bond_angstrom": 2.418, "share_of_its_oxygens_on_Si": 0.36, "share_of_its_oxygens_on_Hf": 0.64}, "Zr": {"effective_coordination_number": 4.06, "oxygen_bond_angstrom": 2.015, "share_of_its_oxygens_on_Si": 0.56, "share_of_its_oxygens_on_Hf": 0.44}}, "Si_O_Si_bridges": 43, "oxygens_on_one_Si": 10, "O_O_bonds": 0}, "structure_from_the_learned_potentials": {"cell_angstrom": [10.5, 10.5, 28.0], "elements": "O O Si O O O O Si O O O Si O O O Si O Si Si O O O O O O O Si O Si Si O O O Si O O Si O Si O Si O O O O Si O O Si O Si O O O O Si O O Si O O Si Si O O Si Si O Si Si O O O Hf O Hf O Hf Hf Hf Hf Hf O O O O O Hf O O O O O O O Hf O Hf O Hf O Hf O O Hf O Hf O Hf O O O Hf O O O O Hf O O O O O Hf O Hf Hf O O O Hf O Hf O O O O Hf O Hf O O O O Zr O O La La O O Zr O O O", "tags": "01110110011110011111010011011001010100000110011000001100011110110000110111122212122222121112121122212221112212111122212212121121121111112222212111111111111", "positions_angstrom": [[8.967, 6.445, 8.521], [10.359, 0.064, 13.385], [1.195, 3.715, 12.29], [4.978, 6.627, 10.23], [9.405, 0.626, 8.407], [8.409, 6.512, 12.944], [9.231, 5.047, 10.689], [9.169, 3.607, 6.652], [5.308, 5.463, 5.694], [2.497, 3.445, 13.223], [7.121, 8.191, 14.819], [7.066, 6.964, 13.824], [5.82, 7.192, 12.748], [7.286, 8.563, 8.285], [1.901, 3.538, 7.934], [0.649, 0.756, 12.155], [8.438, 0.08, 10.985], [2.041, 4.352, 9.327], [9.554, 10.389, 9.843], [2.84, 9.5, 10.075], [4.008, 9.13, 7.774], [3.638, 4.673, 9.427], [6.119, 5.39, 8.126], [0.86, 5.498, 9.195], [4.602, 10.466, 11.746], [5.753, 6.724, 16.707], [3.455, 10.267, 8.77], [4.238, 0.325, 14.855], [3.128, 9.738, 11.649], [6.698, 5.622, 6.574], [3.082, 10.198, 5.612], [0.38, 0.389, 10.601], [2.336, 0.606, 7.946], [7.478, 0.788, 12.103], [7.866, 4.524, 6.227], [8.135, 1.893, 13.119], [9.377, 0.523, 6.78], [7.292, 7.122, 6.219], [1.704, 3.716, 6.332], [3.676, 7.601, 5.478], [1.979, 0.696, 6.351], [2.199, 0.38, 12.302], [4.304, 5.041, 12.382], [3.804, 6.419, 7.658], [4.608, 0.813, 9.292], [4.061, 3.441, 12.836], [6.512, 1.595, 11.063], [8.884, 2.026, 6.328], [8.414, 7.812, 9.196], [9.402, 3.874, 8.238], [4.685, 5.792, 8.849], [0.396, 0.261, 6.203], [1.635, 3.628, 10.71], [0.298, 2.334, 12.429], [2.661, 4.949, 5.769], [9.754, 5.168, 9.142], [0.123, 4.007, 5.97], [0.607, 5.088, 12.855], [5.586, 5.424, 15.694], [6.745, 5.117, 11.487], [7.805, 7.336, 10.611], [7.172, 8.71, 6.651], [8.124, 5.964, 11.405], [4.209, 2.573, 11.453], [8.358, 9.813, 6.282], [4.127, 9.036, 6.157], [3.829, 6.07, 6.076], [2.122, 2.226, 5.775], [5.387, 5.992, 11.669], [4.971, 1.298, 10.832], [5.762, 9.239, 5.985], [9.647, 8.808, 9.48], [4.194, 8.118, 15.117], [7.517, 2.882, 17.309], [5.782, 9.35, 16.978], [3.972, 9.272, 20.987], [0.471, 5.391, 22.467], [2.219, 1.436, 22.09], [3.939, 8.288, 17.182], [7.468, 4.028, 20.997], [5.618, 5.551, 18.506], [2.221, 6.688, 22.095], [9.21, 5.438, 20.515], [7.472, 7.836, 22.522], [9.208, 0.188, 20.504], [0.47, 7.834, 22.517], [3.968, 9.58, 18.856], [0.47, 4.025, 20.992], [7.555, 9.467, 18.797], [9.106, 6.844, 16.703], [7.544, 1.495, 18.708], [5.723, 8.158, 20.706], [6.798, 10.205, 13.065], [2.219, 5.437, 20.511], [4.046, 6.854, 18.631], [0.503, 8.131, 16.971], [7.468, 2.583, 22.519], [7.47, 9.274, 20.987], [9.217, 2.912, 20.703], [9.195, 5.639, 18.416], [9.219, 8.158, 20.703], [0.469, 9.273, 20.988], [7.464, 0.141, 22.461], [0.466, 4.226, 18.846], [7.514, 8.179, 17.096], [0.436, 9.506, 18.82], [9.216, 1.437, 22.089], [5.718, 2.911, 20.705], [2.24, 0.46, 18.271], [5.721, 5.44, 20.513], [4.079, 1.398, 17.966], [7.435, 6.773, 18.597], [0.52, 3.035, 17.005], [0.457, 1.521, 18.435], [3.972, 0.138, 22.46], [2.222, 2.908, 20.7], [0.47, 2.581, 22.512], [9.293, 0.254, 18.356], [5.717, 0.188, 20.501], [3.97, 7.833, 22.517], [7.42, 4.226, 18.889], [2.22, 8.158, 20.703], [6.111, 1.611, 16.559], [5.722, 6.687, 22.1], [6.82, 5.546, 14.615], [4.192, 1.965, 15.864], [5.718, 1.434, 22.09], [9.244, 9.386, 16.816], [4.113, 5.262, 15.196], [0.462, 0.141, 22.46], [5.781, 0.338, 18.341], [9.073, 1.597, 16.547], [2.227, 5.572, 18.308], [5.963, 4.242, 16.761], [1.551, 4.668, 16.59], [2.17, 1.876, 16.505], [7.467, 5.391, 22.477], [9.219, 6.688, 22.099], [3.967, 2.58, 22.519], [3.97, 4.025, 20.994], [2.217, 0.186, 20.507], [9.11, 4.203, 16.921], [3.97, 5.39, 22.469], [3.933, 4.347, 18.824], [5.078, 9.393, 13.858], [0.541, 7.391, 15.04], [0.443, 6.77, 18.488], [9.828, 5.451, 14.832], [2.588, 6.656, 14.279], [2.182, 9.511, 16.898], [2.361, 7.031, 16.826], [9.489, 1.502, 14.468], [3.364, 8.519, 12.653], [4.831, 2.912, 14.128], [10.454, 3.106, 14.946]]}, "structure_after_r2SCAN": {"cell_angstrom": [10.5, 10.5, 28.0], "elements": "O O Si O O O O Si O O O Si O O O Si O Si Si O O O O O O O Si O Si Si O O O Si O O Si O Si O Si O O O O Si O O Si O Si O O O O Si O O Si O O Si Si O O Si Si O Si Si O O O Hf O Hf O Hf Hf Hf Hf Hf O O O O O Hf O O O O O O O Hf O Hf O Hf O Hf O O Hf O Hf O Hf O O O Hf O O O O Hf O O O O O Hf O Hf Hf O O O Hf O Hf O O O O Hf O Hf O O O O Zr O O La La O O Zr O O O", "tags": "01110110011110011111010011011001010100000110011000001100011110110000110111122212122222121112121122212221112212111122212212121121121111112222212111111111111", "positions_angstrom": [[8.967, 6.445, 8.521], [10.414, -0.137, 13.253], [1.244, 3.555, 12.24], [4.961, 6.635, 10.22], [9.405, 0.626, 8.407], [8.42, 6.363, 12.903], [9.237, 5.003, 10.672], [9.169, 3.607, 6.652], [5.308, 5.463, 5.694], [2.55, 3.264, 13.157], [7.14, 7.986, 14.786], [7.076, 6.776, 13.783], [5.843, 7.073, 12.714], [7.286, 8.563, 8.285], [1.901, 3.538, 7.934], [0.713, 0.632, 12.08], [8.508, -0.009, 10.964], [2.042, 4.348, 9.321], [9.605, 10.342, 9.808], [2.872, 9.45, 10.049], [4.008, 9.13, 7.774], [3.636, 4.678, 9.416], [6.119, 5.39, 8.126], [0.86, 5.498, 9.195], [4.66, 10.388, 11.714], [5.757, 6.44, 16.588], [3.455, 10.267, 8.77], [4.264, 0.174, 14.763], [3.193, 9.658, 11.62], [6.698, 5.622, 6.574], [3.082, 10.198, 5.612], [0.467, 0.29, 10.518], [2.336, 0.606, 7.946], [7.519, 0.644, 12.086], [7.866, 4.524, 6.227], [8.167, 1.723, 13.128], [9.377, 0.523, 6.78], [7.292, 7.122, 6.219], [1.704, 3.716, 6.332], [3.676, 7.601, 5.478], [1.979, 0.696, 6.351], [2.266, 0.3, 12.272], [4.306, 4.945, 12.32], [3.804, 6.419, 7.658], [4.608, 0.813, 9.292], [4.116, 3.333, 12.792], [6.576, 1.482, 11.053], [8.884, 2.026, 6.328], [8.414, 7.812, 9.196], [9.402, 3.874, 8.238], [4.685, 5.792, 8.849], [0.396, 0.261, 6.203], [1.659, 3.554, 10.658], [0.33, 2.197, 12.322], [2.661, 4.949, 5.769], [9.754, 5.168, 9.142], [0.123, 4.007, 5.97], [0.663, 4.922, 12.821], [5.577, 5.155, 15.566], [6.731, 5.061, 11.357], [7.828, 7.329, 10.616], [7.172, 8.71, 6.651], [8.11, 5.913, 11.352], [4.279, 2.526, 11.379], [8.358, 9.813, 6.282], [4.127, 9.036, 6.157], [3.829, 6.07, 6.076], [2.122, 2.226, 5.775], [5.376, 5.918, 11.619], [5.029, 1.227, 10.822], [5.762, 9.239, 5.985], [9.682, 8.772, 9.407], [4.226, 7.912, 15.014], [7.533, 2.585, 17.207], [5.804, 9.08, 16.864], [3.996, 8.957, 20.855], [0.494, 5.076, 22.335], [2.243, 1.12, 21.958], [3.964, 8.013, 17.075], [7.492, 3.713, 20.865], [5.627, 5.254, 18.381], [2.244, 6.373, 21.963], [9.234, 5.123, 20.383], [7.496, 7.521, 22.39], [9.232, -0.128, 20.372], [0.494, 7.519, 22.386], [3.991, 9.299, 18.725], [0.494, 3.71, 20.86], [7.583, 9.174, 18.674], [9.12, 6.56, 16.605], [7.566, 1.208, 18.609], [5.747, 7.843, 20.574], [6.864, 10.013, 13.008], [2.243, 5.122, 20.38], [4.068, 6.565, 18.514], [0.528, 7.86, 16.885], [7.491, 2.268, 22.387], [7.493, 8.959, 20.855], [9.24, 2.597, 20.571], [9.205, 5.342, 18.299], [9.243, 7.843, 20.571], [0.493, 8.958, 20.856], [7.488, -0.174, 22.329], [0.502, 3.924, 18.716], [7.536, 7.902, 17.006], [0.454, 9.198, 18.693], [9.24, 1.122, 21.957], [5.742, 2.596, 20.574], [2.285, 0.187, 18.161], [5.745, 5.125, 20.381], [4.112, 1.148, 17.895], [7.443, 6.475, 18.484], [0.577, 2.766, 16.901], [0.485, 1.214, 18.294], [3.995, -0.177, 22.328], [2.245, 2.593, 20.568], [0.494, 2.266, 22.38], [9.319, -0.038, 18.242], [5.741, -0.127, 20.37], [3.994, 7.518, 22.385], [7.425, 3.93, 18.754], [2.244, 7.843, 20.571], [6.127, 1.324, 16.472], [5.745, 6.372, 21.968], [6.814, 5.324, 14.491], [4.244, 1.798, 15.802], [5.742, 1.119, 21.958], [9.27, 9.104, 16.694], [4.102, 5.041, 15.06], [0.486, -0.175, 22.328], [5.8, 0.06, 18.233], [9.062, 1.29, 16.462], [2.251, 5.3, 18.182], [5.95, 3.943, 16.6], [1.555, 4.421, 16.454], [2.242, 1.65, 16.424], [7.491, 5.076, 22.345], [9.243, 6.373, 21.967], [3.991, 2.265, 22.387], [3.994, 3.71, 20.862], [2.241, -0.13, 20.375], [9.129, 3.904, 16.806], [3.994, 5.075, 22.337], [3.952, 4.048, 18.672], [5.126, 9.227, 13.827], [0.543, 7.137, 14.942], [0.46, 6.469, 18.372], [9.835, 5.178, 14.765], [2.582, 6.496, 14.153], [2.206, 9.257, 16.776], [2.379, 6.78, 16.712], [9.516, 1.2, 14.436], [3.422, 8.404, 12.575], [4.911, 2.75, 14.039], [10.495, 2.799, 14.86]]}, "run_times": ["melt and quench of 2 cells with the learned potential PET-MAD, 64 runs (155 atoms): 3,767 to 5,596 s each on 4 vCPUs (AMD EPYC, Intel Xeon).", "r²SCAN relaxation, 128 runs (155 atoms): 109 to 782 s each on 16 vCPUs (AMD EPYC, Intel Xeon).", "HSE06 single point, 3 runs (155 atoms): 532 to 714 s each on 16 vCPUs (AMD EPYC, Intel Xeon)."]}